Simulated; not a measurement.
{"series": "C adatoms on faces of Fe", "what_changes": "the face", "about": "These values are gathered from the members' own records, and the series may have further members that aren't given here. A pair of members is compared in the methods that have both. The methods disagree on it if two put it in opposite orders, each by more than any stated margin, and it's otherwise too close to tell if one is within that margin. Signs are counted likewise. A percentage is null where the mean size is within the margin. Agreement between methods doesn't show that they're right.", "quantities": [{"quantity": "barrier for hopping, in the easiest direction, in eV", "methods_and_checks": ["Plane-wave PAW in the DFT code. Sites and paths were searched on a learned potential that was corrected to each member's first method, and were converged in every semilocal one, while any hybrid's values are single points. A barrier for hopping is the highest saddle on the lowest route that was found from the adatom's lowest site to a copy of it, less that site's energy. On flat faces, mostly of metals, r²SCAN+rVV10's barriers have a median error of 26% against 87 measurements, which misses our mark of 20%."], "members": [{"member": "Fe(100)", "RPBE": 1.222, "r²SCAN+rVV10": 1.329}, {"member": "Fe(110)", "RPBE": 1.024, "r²SCAN+rVV10": 1.025}], "agreement": {"margin": 0.02, "r²SCAN+rVV10 against RPBE": {"on_each_member's_sign": {"agree": 2, "disagree": 0}, "on_each_pair's_order": {"agree": 1, "disagree": 0}, "mean_difference": 0.054, "mean_absolute_difference_as_percent_of_the_mean_size": 4.8, "mean_absolute_difference_in_changes_between_members_as_percent_of_their_mean_size": 53.5}}}, {"quantity": "adsorption energy, in eV", "methods_and_checks": ["Plane-wave PAW in the DFT code. Sites and paths were searched on a learned potential that was corrected to each member's first method, and were converged in every semilocal one, while any hybrid's values are single points. An adsorption energy is from the clean slab and the free atom, and is negative where the atom binds. Against 26 measured adsorption energies of metal atoms, nearly all on metals, r²SCAN+rVV10's median error is 26% (0.53 eV; always guessing the measured median gives 15%), and it binds too strongly in 21. That misses our mark of 10%."], "members": [{"member": "Fe(100)", "RPBE": -7.806, "r²SCAN+rVV10": -7.802}, {"member": "Fe(110)", "RPBE": -7.575, "r²SCAN+rVV10": -7.724}], "agreement": {"margin": 0.02, "r²SCAN+rVV10 against RPBE": {"on_each_member's_sign": {"agree": 2, "disagree": 0}, "on_each_pair's_order": {"agree": 1, "disagree": 0}, "mean_difference": -0.0725, "mean_absolute_difference_as_percent_of_the_mean_size": 1.0, "mean_absolute_difference_in_changes_between_members_as_percent_of_their_mean_size": 66.2}}}]}